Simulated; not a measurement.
{"formula": "CaGe2", "space_group": "R-3m", "property": "relaxed structure and formation energy", "method": {"name": "r²SCAN", "program": "dft", "known_error": "On alloys and other crystals with few anions or none in our tests, it missed measured formation enthalpies by 0.05 eV per atom and volumes by 1.5% on average. Its competing phases and elements may have used one too. Put on one zero, their energies agreed within 0.13 meV per atom in nine of ten, but about one magnetic run in fifty ended in another state."}, "notes": ["A learned potential took the relaxation's first steps, and DFT finished it. No distortion of lower symmetry was looked for, except any that an order of spins or orbitals brings, so the crystal may be unstable against one.", "The hull is built from a list of measured and predicted phases of these elements, in the same method. Most of those were relaxed by a learned potential and then loosely by DFT, which in a few left the potential's cell as it was.", "The states at the Fermi level are averaged over about 0.1 eV.", "A label such as Ge1 counts that element's sites, in the structure's order.", "The formation energy is relative to fcc Ca and diamond Ge.", "The relaxed crystal is itself among the listed phases, one from the Materials Project."], "structure": {"cell": {"a": 3.999, "c": 30.387}, "sites": [["Ca", "6c", 0, 0, 0.0808], ["Ge", "6c", 0, 0, 0.1847], ["Ge", "6c", 0, 0, 0.3502]], "relaxed_in": "r²SCAN", "before_relaxation": {"source": "a calculated one from the Materials Project", "space_group": "R-3m", "cell": {"a": 4.049, "c": 30.463}, "sites": [["Ca", "6c", 0, 0, 0.0808], ["Ge", "6c", 0, 0, 0.1852], ["Ge", "6c", 0, 0, 0.3505]]}}, "values": {"formation_energy_eV_per_atom": -0.556, "energy_above_hull_meV_per_atom": 0, "cohesive_energy_eV_per_atom": 3.84, "band_gap_eV": 0.0, "states_at_fermi_level_per_eV_per_atom": 0.11, "unenhanced_sommerfeld_coefficient_mJ_per_K2_per_mol_of_atoms": 0.26, "density_g_per_cm3": 4.39, "volume_Å3_per_atom": 23.38, "magnetic_order": "none", "dimensions_of_bonding": 3, "is_polar": false, "nearest_neighbours_Å": {"Ge–Ge": 2.53, "Ca–Ge": 3.02}, "neighbours": {"Ca": "7 Ge (3 at 3.02, 3 at 3.10 and 1 at 3.16 Å) [3 more Ge at 3.76 Å]", "Ge1": "3 Ge at 2.56 Å and 4 Ca (3 at 3.10 and 1 at 3.16 Å)", "Ge2": "3 Ge at 2.53 Å and 3 Ca at 3.02 Å"}, "shortest_distances_of_other_pairs_Å": {"Ca–Ca": 4.0}, "lowest_mixture_of_other_formulas": [{"formula": "Ca3Ge4", "space_group": "P6_3/m", "share_of_atoms": 0.778, "formation_energy_eV_per_atom": -0.66, "structure_is_from": "the Materials Project"}, {"formula": "Ge", "share_of_atoms": 0.222}], "energy_above_that_mixture_meV_per_atom": -43}, "notes_on_the_results": {"notes": ["Another structure of this formula, one from the Materials Project in space group P6_3mc, lies 1 meV per atom above the crystal, which counts as a tie, and has nearly the same volume.", "No moments survive from a start with parallel spins.", "It has no gap, as the valence and conduction bands overlap, by at least 0.53 eV."]}, "run_times": {"relaxation_and_ground_state": ["r²SCAN single point, 4 runs (6 atoms): from 6 s (100 k-points, spin-polarised) to 10 s (338 k-points, spin-polarised, light settings) on 4 vCPUs (AMD EPYC), summing to 32 s.", "r²SCAN relaxation (6 atoms, 338 k-points, 5 steps): 12 s on 4 vCPUs (AMD EPYC).", "r²SCAN single point with band energies, 3 runs (6 atoms, 392 k-points): from 8 s (bands at 11 k-points) to 19 s (bands at 208 k-points) on 4 vCPUs (AMD EPYC), summing to 36 s.", "r²SCAN single point with band energies (6 atoms, 392 k-points, bands at 597 k-points): 13 s on 16 vCPUs (AMD EPYC).", "Together these used 8.8 vCPU-minutes."]}}